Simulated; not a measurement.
{"formula": "NbS2Cl2", "space_group": "C2/m", "property": "surface energy and band edges", "of": {"face": "(1 1 0)", "termination": "Cl, with S at 0.45 Å beneath it as cut"}, "method": {"name": "r²SCAN+rVV10 on a slab, with HSE06 for the band edges that are marked so", "program": "dft", "known_error": "In our tests on ten faces, ionisation energies were on average 0.4 eV off in HSE06 and 0.8 in r²SCAN, and up to 1.1 and 1.7 too low (MgO), and seven faces' affinities 0.3 and 0.4 eV off on average, and up to 0.9 and 1.2; the surface energy is untested."}, "notes": ["Layers, chains or molecules can stay where the learned potential left them, with forces under the limit, so the outer atoms' moves are unsure.", "The cut breaks 4.8 Nb–Cl (2.60 Å) bonds per nm², for the two new faces together.", "The slab is bare and stoichiometric. A learned potential (PET-OMat) chose its cut and starting positions, from which r²SCAN+rVV10 relaxed it, with its middle held. A reconstruction may have been missed.", "The remaining notes are on the crystal's structure and ground state.", "The gap in r²SCAN+rVV10 is typically 20 to 30% too narrow, by our tests."], "caution": "Some of these results are doubtful; see the notes after them.", "structure": {"cell": {"a": 6.258, "b": 11.107, "c": 6.666, "beta": 110.84}, "sites": [["Nb", "4g", 0, 0.129, 0], ["S", "4i", 0.1513, 0, 0.326], ["S", "4i", 0.3448, 0, 0.1413], ["Cl", "8j", 0.2235, 0.2075, 0.769]], "relaxed_in": "r²SCAN+rVV10", "starting_structure": "a measured one from the Crystallography Open Database", "slab": {"atoms": 40, "thickness_A": 20.7, "surface_cell": {"a": 6.37, "b": 6.67, "gamma": 79.9}}}, "values": {"surface_energy_J_per_m2": 0.34, "ionisation_energy_eV": 6.24, "electron_affinity_eV": 4.6, "ionisation_energy_hse06_eV": 6.66, "electron_affinity_hse06_eV": 4.26, "gap_at_face_eV": 1.64, "tensile_surface_stress_averaged_over_directions_N_per_m": 0.0, "outer_atoms_move_out_from_slab_middle_A": {"Cl": 0.45}}, "ground_state": {"method": "r²SCAN+rVV10", "program": "dft", "energy_above_hull_meV_per_atom": 0, "magnetic_order": "none"}, "notes_on_the_results": {"notes": ["Relaxing moves Cl atoms by up to 1.4 Å, so the values are of a face that has rearranged, and may no longer end as it was cut."]}, "run_times": {"this_property": ["The learned potential PET-OMat, first guess at the structure, which DFT may not use (10 atoms): 9 s on 4 vCPUs (AMD EPYC).", "The learned potential PET-OMat, screening and relaxations of candidate slabs, 3 runs (at most 128 atoms): from 36 s (1 face) to 3.6 min (14 faces) on 16 vCPUs (AMD EPYC), summing to 5.0 min.", "r²SCAN+rVV10 relaxation in a fixed cell, 6 runs (9 k-points, cell with vacuum): from 13 s (30 atoms, 5 steps) to 49 s (30 atoms, 11 steps) on 16 vCPUs (Intel Xeon), summing to 2.7 min.", "r²SCAN+rVV10 single point, 6 runs (16 k-points, cell with vacuum): from 8 s (30 atoms) to 38 s (40 atoms) on 16 vCPUs (Intel Xeon), summing to 2.2 min.", "r²SCAN+rVV10 single point, 6 runs: from 11 s (10 atoms, 4×4×4 k-mesh) to 25 s (30 atoms, 4 k-points, cell with vacuum) on 4 vCPUs (Intel Xeon), summing to 1.8 min.", "r²SCAN+rVV10 single point with band energies, 3 runs (40 atoms, 16 k-points, cell with vacuum): from 34 s (bands at 13 k-points) to 65 s (bands at 20 k-points) on 16 vCPUs (Intel Xeon), summing to 2.6 min.", "r²SCAN+rVV10 single point with band energies, 2 runs (10 atoms, bands at 1 k-point): 6 s (36 k-points) and 7 s (45 k-points) on 4 vCPUs (Intel Xeon).", "HSE06 single point with band energies (10 atoms, 45 k-points, bands at 1 k-point): 15 s on 16 vCPUs (AMD EPYC).", "HSE06 single point, 3 runs (30 atoms, 4 k-points, cell with vacuum): 18 to 27 s each on 16 vCPUs (Intel Xeon), summing to 67 s.", "Together these used 3.8 vCPU-hours.", "These runs were for 3 cuts of its faces together."]}}